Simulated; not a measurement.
{"formula": "Au2(SeO3)2(SeO4)", "space_group": "Cmc2_1", "property": "point defect", "of": {"defect": "K on Au's site"}, "method": {"name": "HSE06 supercell at one k-point, with the atoms held where r²SCAN+rVV10 left them after a search in PBEsol, and corrected for its size", "program": "VASP 6.6.1, with our DFT code for the band gap and the permittivities, and pydefect 0.10.1 for the correction", "known_error": "This sort of defect wasn't checked systematically, but donors' levels deeper than 0.1 eV were 0.3 eV from measured ones on average, and anion vacancies' 0.5 eV."}, "notes": ["Charges from +2 to −2 were calculated, in a supercell of 90 atoms whose images lie 10.4 Å apart. There, at one mean-value k-point, away from Γ, VASP relaxed 24 defect structures with PBEsol, and then, with r²SCAN+rVV10, the best at each charge that the defect held. A relaxation stops, often at its first step in the second functional, once it is predicted to gain under 4 meV more in the first or 8 meV in the second, and that gain is counted. One that runs out of steps may have up to 50 meV left. The size correction (after Kumagai and Oba) uses a static permittivity of 4.3 to 8.4 by axis.", "The remaining notes are on the crystal's structure and ground state.", "In our tests on compounds of Rh, Ir, Pd, Pt or Au with oxygen or a halogen, the gap in r²SCAN+rVV10 was typically 30 to 50% narrower than HSE06's, which may itself be too wide."], "caution": "Some of these results are doubtful; see the notes after them.", "structure": {"cell": {"a": 16.738, "b": 6.293, "c": 8.269}, "sites": [["Au", "8b", 0.1597, 0.0324, 0], ["Se", "4a", 0, 0.1351, 0.6558], ["Se", "8b", 0.1605, 0.4587, 0.3785], ["O", "4a", 0, 0.2349, 0.476], ["O", "4a", 0, 0.2897, 0.8111], ["O", "8b", 0.0793, 0.0362, 0.1783], ["O", "8b", 0.1533, 0.3461, 0.0219], ["O", "8b", 0.1698, 0.2776, 0.535], ["O", "8b", 0.2402, 0.0287, 0.8212]], "relaxed_in": "r²SCAN+rVV10", "starting_structure": "a measured one from the Crystallography Open Database"}, "values": {"host_band_gap_eV": 2.67, "stable_charges": [1, 0, -1, -2], "transition_levels": [{"charges": "+1/0", "above_valence_band_eV": 0.81, "below_conduction_band_eV": 1.86}, {"charges": "0/-1", "above_valence_band_eV": 1.23, "below_conduction_band_eV": 1.44}, {"charges": "-1/-2", "above_valence_band_eV": 1.87, "below_conduction_band_eV": 0.8}]}, "ground_state": {"method": "r²SCAN+rVV10", "program": "our DFT code", "energy_above_hull_meV_per_atom": 8, "magnetic_order": "none"}, "notes_on_the_results": {"notes": ["VASP then ran HSE06 on four of the defect's structures and on the perfect cell, with the atoms held. Those are the states that were stable in r²SCAN or might become so, and the hybrid hasn't tested any other charge. The valence-band top is the perfect cell's highest level, moved by r²SCAN's step from its k-point to the true top, and the gap of 2.7 eV is HSE06's by our DFT code. These values leave out spin–orbit coupling, which widens the ground state's gap by 0.08 eV.", "As the Fermi level rises through the gap, the defect's charge goes from +1 to 0, then −1, then −2. (+1/0) lies 0.81 eV above the valence-band top and 1.86 eV below the conduction-band bottom. (0/−1) lies 1.23 eV above the valence-band top and 1.44 eV below the conduction-band bottom. (−1/−2) lies 1.87 eV above the valence-band top and 0.80 eV below the conduction-band bottom.", "Counting from the valence-band top, the study from r²SCAN+rVV10's energies, in the same gap, has (+1/−1) at 1.05 eV; (−1/−2) at 1.97 eV. Not all of that study's levels are settled.", "At a charge of 0, with two unpaired electrons and 71% of the atoms' spin on three O, it has 7 O at 2.48 to 2.80 Å, where Au had 4 O at 1.99 Å, and lies 0.5 Å off the site, and 2 O atoms have moved 1.1 to 1.2 Å off their sites. At a charge of −1, with one unpaired electron and 84% of the atoms' spin on two O, it has 7 O at 2.47 to 2.75 Å, where Au had 4 O at 1.99 Å, and lies 0.5 Å off the site, and one O atom has moved 1.3 Å off its site. At a charge of +1, with one unpaired electron and 58% of the atoms' spin on one O, it has 9 O at 2.58 to 3.10 Å, where Au had 5 O at 1.98 to 3.11 Å (of which 1 O is now 3.29 Å away), and lies 1.3 Å off the site, and 2 O atoms have moved 1.4 to 1.6 Å off their sites, and two O have formed a bond of 1.43 Å. At a charge of −2, it has 7 O at 2.43 to 2.77 Å, where Au had 4 O at 1.99 Å, and lies 0.9 Å off the site.", "At a charge of 0, HSE06 leaves a force of 1.2 eV/Å, net of any in the perfect cell, on an atom, so that state might gain up to some tenths of an eV by relaxing.", "Each charge's spin was chosen at a k-point that splits degenerate levels, and in PBEsol unless another came close there, so a higher one may be the true one. An electron that might trap itself beside it wasn't sought. This K has its usual valence at a charge of 0, so at −2 the last electrons may be trapped on the host's atoms beside it. Only the nearest neighbours are listed, so longer bonds may be left out.", "HSE06 often makes so wide a gap too narrow, by a few tenths of an eV or, in the widest, by over 2 eV, so levels may lie further from one edge or both than is given, and one just inside the true gap may be missed."]}, "run_times": {"this_property": ["Our DFT code, r²SCAN single point (30 atoms, 24 k-points): 29 s on 4 vCPUs (AMD EPYC).", "Our DFT code, r²SCAN single point (30 atoms, 96 k-points): 18 s on 16 vCPUs (AMD EPYC).", "Our DFT code, r²SCAN single point with band energies (30 atoms, 24 k-points, bands at 49 k-points): 26 s on 16 vCPUs (AMD EPYC).", "Our DFT code, r²SCAN single point with band energies, 2 runs (30 atoms): 30 s (24 k-points, bands at 8 k-points) and 31 s (48 k-points, bands at 4 k-points) on 4 vCPUs.", "Our DFT code, HSE06 single point (30 atoms, 48 k-points): 2.3 min on 32 vCPUs (AMD EPYC).", "Our DFT code, r²SCAN DFPT Γ-point phonons, permittivity and Born charges with their ground state (30 atoms, 48 k-points, further k-points of its own for the field's response): 12 s on one H100 GPU.", "pydefect, finite-size charge corrections, 26 runs: 2 to 4 s each on 4 vCPUs, summing to 64 s.", "Its runs, timed or not, include those on the perfect crystal, and the semilocal search for the defect's structures."]}}